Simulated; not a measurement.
{"series": "Ions by the loss of H from SnH2(NH2)ₙ, in the gas", "what_changes": "the number of NH2 ligands, n", "about": "These values are gathered from the members' own records, and the series may have further members that aren't given here. A pair of members is compared in the methods that have both. The methods disagree on it if two put it in opposite orders, each by more than any stated margin, and it's otherwise too close to tell if one is within that margin. Signs are counted likewise. A percentage is null where the mean size is within the margin. Agreement between methods doesn't show that they're right.", "quantities": [{"quantity": "the threshold at 0 K of dissociative attachment, with the electron on what is lost, in eV", "methods_and_checks": ["A threshold is the least energy that an electron has to bring for the parts at rest, with no barrier or resonance calculated, and a negative one means that the step gives out energy. Single points in PySCF, in a triple-zeta basis with diffuse functions (quadruple zeta for CCSD(T)), on ωB97X-D3(BJ) structures, with a shared spin–orbit shift and, unless the value is vertical, zero-point energy. A member may never have been made. Each ion has the lowest form that any start reached. Other isomers weren't searched for, and may lie lower. Thresholds of attachment aren't checked against measurements."], "members": [{"member": "e⁻ + SnH2 → SnH + H⁻", "ωB97M-V": 1.82, "PBE0-D3(BJ)": 1.91, "r²SCAN-D4": 1.84, "B2GP-PLYP-D3(BJ)": 1.99, "CCSD(T)": 1.86}, {"member": "e⁻ + SnH2(NH2) → SnH(NH2) + H⁻", "ωB97M-V": 0.73, "PBE0-D3(BJ)": 0.91, "r²SCAN-D4": 0.91, "B2GP-PLYP-D3(BJ)": 0.85, "CCSD(T)": 0.72}, {"member": "e⁻ + SnH2(NH2)2 → SnH(NH2)2 + H⁻", "ωB97M-V": 2.28, "PBE0-D3(BJ)": 2.31, "r²SCAN-D4": 2.16, "B2GP-PLYP-D3(BJ)": 2.45, "CCSD(T)": 2.36}], "agreement": {"margin": 0.05, "all methods": {"on_each_member's_sign": {"agree": 3, "disagree": 0}, "on_each_pair's_order": {"agree": 3, "disagree": 0}}, "PBE0-D3(BJ) against ωB97M-V": {"on_each_member's_sign": {"agree": 3, "disagree": 0}, "on_each_pair's_order": {"agree": 3, "disagree": 0}, "mean_difference": 0.1, "mean_absolute_difference_as_percent_of_the_mean_size": 6.2, "mean_absolute_difference_in_changes_between_members_as_percent_of_their_mean_size": 9.7}, "r²SCAN-D4 against ωB97M-V": {"on_each_member's_sign": {"agree": 3, "disagree": 0}, "on_each_pair's_order": {"agree": 3, "disagree": 0}, "mean_difference": 0.0267, "mean_absolute_difference_as_percent_of_the_mean_size": 6.6, "mean_absolute_difference_in_changes_between_members_as_percent_of_their_mean_size": 19.4}, "B2GP-PLYP-D3(BJ) against ωB97M-V": {"on_each_member's_sign": {"agree": 3, "disagree": 0}, "on_each_pair's_order": {"agree": 3, "disagree": 0}, "mean_difference": 0.153, "mean_absolute_difference_as_percent_of_the_mean_size": 9.5, "mean_absolute_difference_in_changes_between_members_as_percent_of_their_mean_size": 3.2}, "CCSD(T) against ωB97M-V": {"on_each_member's_sign": {"agree": 3, "disagree": 0}, "on_each_pair's_order": {"agree": 3, "disagree": 0}, "mean_difference": 0.0367, "mean_absolute_difference_as_percent_of_the_mean_size": 2.7, "mean_absolute_difference_in_changes_between_members_as_percent_of_their_mean_size": 5.8}}}, {"quantity": "the threshold at 0 K of dissociative ionisation, in eV", "methods_and_checks": ["A threshold is the least energy that an electron has to bring for the parts at rest, with no barrier or resonance calculated, and a negative one means that the step gives out energy. Single points in PySCF, in a triple-zeta basis with diffuse functions (quadruple zeta for CCSD(T)), on ωB97X-D3(BJ) structures, with a shared spin–orbit shift and, unless the value is vertical, zero-point energy. A member may never have been made. Each ion has the lowest form that any start reached. Other isomers weren't searched for, and may lie lower. The check that follows covers only the members that are marked as within it. On 16 measured thresholds of dissociative ionisation (of halomethanes, three hydrides and three carbonyls), ωB97M-V is off by a mean of 0.25 eV (2.1%), which passes the limit of 3% that was set beforehand, as do its trends."], "members": [{"member": "e⁻ + SnH2 → SnH⁺ + H + 2 e⁻", "ωB97M-V": 9.85, "PBE0-D3(BJ)": 9.85, "r²SCAN-D4": 9.99, "B2GP-PLYP-D3(BJ)": 9.76, "CCSD(T)": 9.89}, {"member": "e⁻ + SnH2(NH2) → SnH(NH2)⁺ + H + 2 e⁻", "ωB97M-V": 9.98, "PBE0-D3(BJ)": 9.91, "r²SCAN-D4": 9.99, "B2GP-PLYP-D3(BJ)": 9.85, "CCSD(T)": 10.0}, {"member": "e⁻ + SnH2(NH2)2 → SnH(NH2)2⁺ + H + 2 e⁻", "ωB97M-V": 9.66, "PBE0-D3(BJ)": 9.54, "r²SCAN-D4": 9.62, "B2GP-PLYP-D3(BJ)": 9.56, "CCSD(T)": 9.71}], "agreement": {"margin": 0.05, "all methods": {"on_each_member's_sign": {"agree": 3, "disagree": 0}, "on_each_pair's_order": {"agree": 2, "disagree": 0, "too_close_to_tell": 1}}, "PBE0-D3(BJ) against ωB97M-V": {"on_each_member's_sign": {"agree": 3, "disagree": 0}, "on_each_pair's_order": {"agree": 3, "disagree": 0}, "mean_difference": -0.0633, "mean_absolute_difference_as_percent_of_the_mean_size": 0.6, "mean_absolute_difference_in_changes_between_members_as_percent_of_their_mean_size": 37.5}, "r²SCAN-D4 against ωB97M-V": {"on_each_member's_sign": {"agree": 3, "disagree": 0}, "on_each_pair's_order": {"agree": 2, "disagree": 0, "too_close_to_tell": 1}, "mean_difference": 0.0367, "mean_absolute_difference_as_percent_of_the_mean_size": 0.6, "mean_absolute_difference_in_changes_between_members_as_percent_of_their_mean_size": 56.3}, "B2GP-PLYP-D3(BJ) against ωB97M-V": {"on_each_member's_sign": {"agree": 3, "disagree": 0}, "on_each_pair's_order": {"agree": 3, "disagree": 0}, "mean_difference": -0.107, "mean_absolute_difference_as_percent_of_the_mean_size": 1.1, "mean_absolute_difference_in_changes_between_members_as_percent_of_their_mean_size": 12.5}, "CCSD(T) against ωB97M-V": {"on_each_member's_sign": {"agree": 3, "disagree": 0}, "on_each_pair's_order": {"agree": 3, "disagree": 0}, "mean_difference": 0.0367, "mean_absolute_difference_as_percent_of_the_mean_size": 0.4, "mean_absolute_difference_in_changes_between_members_as_percent_of_their_mean_size": 9.4}}}, {"quantity": "the threshold at 0 K of dissociative attachment, with the electron on what remains, in eV", "methods_and_checks": ["A threshold is the least energy that an electron has to bring for the parts at rest, with no barrier or resonance calculated, and a negative one means that the step gives out energy. Single points in PySCF, in a triple-zeta basis with diffuse functions (quadruple zeta for CCSD(T)), on ωB97X-D3(BJ) structures, with a shared spin–orbit shift and, unless the value is vertical, zero-point energy. A member may never have been made. Each ion has the lowest form that any start reached. Other isomers weren't searched for, and may lie lower. Thresholds of attachment aren't checked against measurements."], "members": [{"member": "e⁻ + SnH2 → SnH⁻ + H", "ωB97M-V": 1.5, "PBE0-D3(BJ)": 1.28, "r²SCAN-D4": 1.2, "B2GP-PLYP-D3(BJ)": 1.41, "CCSD(T)": 1.41}, {"member": "e⁻ + SnH2(NH2) → SnH(NH2)⁻ + H", "ωB97M-V": 1.0, "PBE0-D3(BJ)": 0.93, "r²SCAN-D4": 0.96, "B2GP-PLYP-D3(BJ)": 0.91, "CCSD(T)": 0.93}, {"member": "e⁻ + SnH2(NH2)2 → SnH(NH2)2⁻ + H", "ωB97M-V": 1.18, "PBE0-D3(BJ)": 1.14, "r²SCAN-D4": 1.11, "B2GP-PLYP-D3(BJ)": 1.11, "CCSD(T)": 1.16}], "agreement": {"margin": 0.05, "all methods": {"on_each_member's_sign": {"agree": 3, "disagree": 0}, "on_each_pair's_order": {"agree": 3, "disagree": 0}}, "PBE0-D3(BJ) against ωB97M-V": {"on_each_member's_sign": {"agree": 3, "disagree": 0}, "on_each_pair's_order": {"agree": 3, "disagree": 0}, "mean_difference": -0.11, "mean_absolute_difference_as_percent_of_the_mean_size": 9.0, "mean_absolute_difference_in_changes_between_members_as_percent_of_their_mean_size": 36.0}, "r²SCAN-D4 against ωB97M-V": {"on_each_member's_sign": {"agree": 3, "disagree": 0}, "on_each_pair's_order": {"agree": 3, "disagree": 0}, "mean_difference": -0.137, "mean_absolute_difference_as_percent_of_the_mean_size": 11.1, "mean_absolute_difference_in_changes_between_members_as_percent_of_their_mean_size": 52.0}, "B2GP-PLYP-D3(BJ) against ωB97M-V": {"on_each_member's_sign": {"agree": 3, "disagree": 0}, "on_each_pair's_order": {"agree": 3, "disagree": 0}, "mean_difference": -0.0833, "mean_absolute_difference_as_percent_of_the_mean_size": 6.8, "mean_absolute_difference_in_changes_between_members_as_percent_of_their_mean_size": 4.0}, "CCSD(T) against ωB97M-V": {"on_each_member's_sign": {"agree": 3, "disagree": 0}, "on_each_pair's_order": {"agree": 3, "disagree": 0}, "mean_difference": -0.06, "mean_absolute_difference_as_percent_of_the_mean_size": 4.9, "mean_absolute_difference_in_changes_between_members_as_percent_of_their_mean_size": 14.0}}}]}